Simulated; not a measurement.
{"property": "XPS core-level shifts at a defect", "host": "4H-SiC", "formula": "SiC", "space_group": "P6_3mc", "defect": "B on a site of C next to O on a site of C", "symbol": "B_C–O_C(+1)", "charge": 1, "series": ["Core-level shifts of B in 4H-SiC", "Core-level shifts of O in 4H-SiC", "Core-level shifts of the host's atoms around a guest on a site of C next to O on a site of C in 4H-SiC"], "method": "Every value is calculated by DFT, and not measured, in the plane-wave PAW program VASP 6.6.1. The cell has 160 sites, on a lattice from r²SCAN in our DFT code, with one mean-value k-point, a cutoff of 410 eV and the PAW files B_GW, C, O and Si_GW. The start is the lowest state of this charge in an earlier search of many sites, shapes and spins, in r²SCAN and HSE06. Its relaxation is in the meta-GGA r²SCAN, as a closed shell. That state's bonds, charges and core levels are used to choose at most three atoms, within 5.5 Å of the defect. On that structure, r²SCAN, the screened hybrid HSE06 and the GGA PBEsol give each one's binding energy as the difference of two total energies (ΔSCF), without and with a whole core hole. Its electron leaves the cell, the valence electrons relax, and the atoms and the other core electrons are held. The hole has no spin, and there is no spin–orbit coupling. Such an energy holds a constant of the PAW file, so only its shift is given, from a reference in the same supercell. Our own code aligns each cell with the perfect one by its far atoms' core levels, and takes out the potential of a charged defect's images, as Kumagai and Oba's point charges (Phys. Rev. B 89, 195205) in the crystal's calculated static permittivity. Bader charges are from critic2, with the smooth valence density summed in the whole density's basins, so they can differ from all-electron ones. The warm-ups start from neutral atoms' density, which in a charged cell draws a harmless warning from VASP's mixer (BRMIX).", "definitions": "A positive shift is to a higher binding energy. It's that between two peaks of one sample, with one Fermi level, in the limit of few defects. A defect that moves the Fermi level also moves all the peaks together, which isn't counted. A charged defect's own potential is counted, with no screening by free carriers or by a nearby defect of the other sign. The initial-state part is from the Kohn–Sham core level in the ground state, and the screening part is the rest, which is negative where the electrons screen the hole better than at the reference. The final state is the one that an SCF with a closed shell reached, and there are no satellites, widths or intensities. Few atoms lie beside a dilute defect, so a shift doesn't show that its peak could be seen. A small v is a vacancy.", "lab_check": "This method missed its lab check, whose mark was a mean miss of 25%. On 36 shifts of a host's atom with one or two known bonds changed, r²SCAN's mean miss was 0.63 eV, or 56% of the measured shifts' mean size (59% in HSE06 and 52% in PBEsol). Of the 34 that were measured at 0.3 eV or more, it gave 33 the right sign and 1 almost no shift, but it gave the smaller shift of Si–H in silicon the wrong sign. All are lines of O, C, Si, Ge or As, so no metal's line was checked, and none was measured at a lone defect in a bulk crystal. They are of the same bond at a surface, at an interface or in a film, where its strain, screening and charge differ. Our shift was too large in 13 of the 14 where our defect was charged (mostly O–H), and too small in 15 of the 22 where it was neutral. On 6 shifts between two forms of a guest, mostly in heavily doped or implanted samples, r²SCAN's mean miss was 2.55 eV (89%), with every sign right. Most of that miss is from two shifts in SiO₂ between forms of opposite charge, which it made about 2.5 times too large.", "known_error": "In our tests in r²SCAN, a cell about twice as large moved 35 shifts at 16 charged defects by a mean 0.02 eV (1.5% of their mean size) and at most 0.08, and 12 shifts at 6 neutral ones by a mean 0.04 eV (6%) and at most 0.15, at a deep defect in silicon. A cutoff of 600 eV with harder PAW files for the light elements moved 20 shifts by a mean 0.01 eV (0.7%). Like atoms' core levels in the perfect cells differ by up to 0.04 eV, and mostly by under 0.01, so a shift of under 0.1 eV means little. Searching 61 defects again, with three times the random moves, found a lower state at 7 of their 183 stable charges (4%).", "notes": ["In our test on one pair of gas molecules, the frozen core of this PAW file for B made the B 1s shift 7% larger than all-electron ΔSCF's in PySCF.", "In our tests on a few gas molecules, the frozen core of this PAW file for Si made Si 2p shifts about 10% larger than all-electron ΔSCF's in PySCF with bonds to F or Cl, and about 20% with bonds to O."], "lines": [{"line": "B 1s", "atom": "B1", "which": "the defect's own B", "neighbours_in_r²SCAN": "4 Si at 1.85 to 1.95 Å", "Bader_charge_in_r²SCAN_e": -2.6, "against": "the line of B_Si(-1) in the same crystal", "shift_eV": {"r²SCAN": -2.82, "HSE06": -2.85, "PBEsol": -2.56}, "agreement_between_methods": "The three methods agree on the sign. They span 0.29 eV, or 11% of their mean size.", "parts_in_r²SCAN_eV": {"initial_state": -2.59, "screening": -0.23}, "alignment_and_images_included_in_r²SCAN_eV": 0.73, "reference_sites_in_r²SCAN": [{"neighbours": "4 C at 1.77 to 1.78 Å", "Bader_charge_e": 1.7}]}, {"line": "O 1s", "atom": "O2", "which": "the defect's own O", "neighbours_in_r²SCAN": "4 Si at 1.89 to 2.33 Å", "Bader_charge_in_r²SCAN_e": -1.66, "against": "the line of O_C(+2) in the same crystal", "shift_eV": {"r²SCAN": -0.6, "HSE06": -0.6, "PBEsol": -0.57}, "agreement_between_methods": "The three methods agree on the sign. They span 0.03 eV, or 5% of their mean size.", "parts_in_r²SCAN_eV": {"initial_state": -0.73, "screening": 0.13}, "alignment_and_images_included_in_r²SCAN_eV": -0.35, "reference_sites_in_r²SCAN": [{"neighbours": "4 Si at 2.00 to 2.02 Å", "Bader_charge_e": -1.66}]}, {"line": "Si 2p", "atom": "Si3", "which": "the Si whose bonds the defect changes most, or one of several such, which is on or near a site of its own, 1.8 Å from the nearest part of the defect", "neighbours_in_r²SCAN": "2 C at 1.83 to 1.84 Å, 1 B at 1.85 Å and 1 O at 2.33 Å", "Bader_charge_in_r²SCAN_e": 2.42, "against": "the line of Si on the same kind of site in the perfect crystal", "shift_eV": {"r²SCAN": 0.32, "HSE06": 0.44, "PBEsol": 0.32}, "shift_from_the_mean_line_of_all_its_sites_eV": {"r²SCAN": 0.34, "HSE06": 0.46, "PBEsol": 0.34}, "agreement_between_methods": "The three methods agree on the sign. They span 0.12 eV, or 33% of their mean size.", "parts_in_r²SCAN_eV": {"initial_state": 0.5, "screening": -0.18}, "alignment_and_images_included_in_r²SCAN_eV": 0.32, "reference_sites_in_r²SCAN": [{"share": 0.5, "neighbours": "4 C at 1.88 to 1.89 Å", "Bader_charge_e": 2.74, "shift_from_the_mean_eV": -0.02}, {"is_this_atom's": true, "share": 0.5, "neighbours": "4 C at 1.89 to 1.90 Å", "Bader_charge_e": 2.73, "shift_from_the_mean_eV": 0.02}]}], "structure_in_r²SCAN": {"shape": "One B lies on a 4-fold site of C, with 4 Si at 1.85 to 1.95 Å. One O lies on a 4-fold site of C, with 4 Si at 1.89 to 2.33 Å. Those two atoms are 3.24 Å apart. The site of C that holds B is of kind 2 of 2, which has 4 Si at 1.89 Å in the perfect crystal. The site of C that holds O is of kind 1 of 2, which has 4 Si at 1.88 to 1.90 Å in the perfect crystal.", "largest_force_eV_per_Å": 0.03, "triplet_above_the_closed_shell_at_this_structure_and_k_point_eV": 2.61, "nearest_and_most_shifted_atoms": {"columns": "atom, x, y and z (Å from the defect's middle), Bader charge (e), and initial-state shift (eV; B 1s, C 1s, O 1s and Si 2p) from its own site in the perfect crystal, or for one of the defect's own atoms from its reference", "rows": ["B1 0.001 -0.916 -1.334 -2.60 -2.59", "O2 0.000 0.916 1.334 -1.66 -0.73", "Si3 0.001 0.900 -0.996 +2.42 +0.50", "Si4 -1.594 1.806 1.833 +2.79 +1.41", "Si5 1.594 1.808 1.833 +2.78 +1.41", "Si6 1.579 -1.803 -0.731 +2.59 -0.30", "Si7 -1.581 -1.804 -0.732 +2.59 -0.30", "Si8 0.000 -0.887 -3.286 +2.57 -0.15", "Si9 0.000 -0.985 1.809 +2.75 +1.45", "C10 -1.529 1.765 3.677 -2.73 +0.55", "C11 1.530 1.766 3.678 -2.73 +0.55", "C12 0.001 -0.885 3.664 -2.73 +0.57", "C13 1.517 3.527 1.157 -2.73 +0.64", "C14 -1.520 3.528 1.158 -2.72 +0.64", "C15 3.039 0.873 1.160 -2.72 +0.66", "C16 -3.040 0.872 1.157 -2.72 +0.64"]}, "references": {"B_Si(-1)": "One B lies on a 4-fold site of Si, with 4 C at 1.77 to 1.78 Å. The site of Si that holds B is of kind 2 of 2, which has 4 C at 1.89 to 1.90 Å in the perfect crystal.", "O_C(+2)": "One O lies on a 4-fold site of C, with 4 Si at 2.00 to 2.02 Å. The site of C that holds O is of kind 1 of 2, which has 4 Si at 1.88 to 1.90 Å in the perfect crystal."}, "primitive_cell_Å": ["3.0779 0.0000 0.0000", "-1.5390 2.6655 0.0000", "0.0000 0.0000 10.0772"], "supercell_matrix": [[0, 4, 0], [2, -1, -1], [-5, -2, 0]], "nearest_image_Å": 12.3}, "run_times": ["r²SCAN relaxation in VASP, with core levels and a triplet's single point, 3 runs (160 atoms): 277 to 726 s each on 16 vCPUs (AMD EPYC, Intel Xeon).", "r²SCAN relaxation of the perfect cell in VASP, with core levels and Bader charges (160 atoms): 369 s on 16 vCPUs (AMD EPYC).", "r²SCAN single point in VASP, and its Bader charges in critic2, 4 runs (160 atoms): 179 to 310 s each on 16 vCPUs (AMD EPYC).", "r²SCAN single points without a core hole and with each, in VASP, from a semilocal warm-up, 5 runs (160 atoms): 379 to 752 s each on 16 vCPUs (AMD EPYC, Intel Xeon).", "HSE06 single point without a core hole, in VASP, from a semilocal warm-up, 4 runs (160 atoms): 400 to 713 s each on 16 vCPUs (AMD EPYC).", "HSE06 single point with a core hole, in VASP, from a semilocal warm-up, 9 runs (160 atoms): 360 to 757 s each on 16 vCPUs (AMD EPYC).", "PBEsol single points without a core hole and with each, in VASP, from a semilocal warm-up, 5 runs (160 atoms): 113 to 330 s each on 16 vCPUs (AMD EPYC).", "PBEsol single point without a core hole, in VASP, from a semilocal warm-up (160 atoms): 72 s on 16 vCPUs (AMD EPYC)."]}